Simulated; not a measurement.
{"formula": "Cs2O", "space_group": "R-3m", "property": "point defect", "of": {"defect": "interstitial Cs"}, "method": {"name": "r²SCAN+rVV10 supercell at one k-point, searched from several starting structures in PBEsol, corrected for its size, and set against HSE06's band edges", "program": "VASP 6.6.1, with our DFT code for the band edges and the permittivity, and pydefect 0.10.1 for the correction"}, "notes": ["Charges from +1 to −1 were calculated, in a supercell of 48 atoms whose images lie 11.5 Å apart. There, at one mean-value k-point, away from Γ, VASP relaxed nine defect structures with PBEsol, and then, with r²SCAN+rVV10, the best at each charge that the defect held. A relaxation stops, often at its first step in the second functional, once it is predicted to gain under 4 meV more in the first or 8 meV in the second, and that gain is counted. One that runs out of steps may have up to 50 meV left. The size correction (after Kumagai and Oba) uses a static permittivity of 5.5 to 13.6 by axis.", "Only the nearest neighbours are listed, so longer bonds may be left out.", "The remaining notes are on the crystal's structure and ground state.", "The gap in r²SCAN+rVV10 is typically 20 to 30% too narrow, by our tests."], "caution": "Some of these results are doubtful; see the notes after them.", "structure": {"cell": {"a": 4.132, "c": 19.421}, "sites": [["Cs", "6c", 0, 0, 0.2553], ["O", "3a", 0, 0, 0]], "relaxed_in": "r²SCAN+rVV10", "starting_structure": "a measured one from the Crystallography Open Database"}, "values": {"stable_charges": null, "transition_levels": null, "formation_energy_with_fermi_level_at_valence_band_top_eV": null, "formation_energy_with_fermi_level_in_mid_gap_eV": null}, "ground_state": {"method": "r²SCAN+rVV10", "program": "our DFT code", "energy_above_hull_meV_per_atom": 0, "magnetic_order": "none"}, "notes_on_the_results": {"notes": ["The band edges are HSE06's, by our DFT code, 2.3 eV apart. Aligned by the mean electrostatic potential, HSE06's valence-band top lies 0.58 eV below r²SCAN+rVV10's, and its conduction-band bottom 0.12 eV above r²SCAN+rVV10's, whose gap is 1.57 eV with the supercell's settings. Unless it is said below, a deep level stays put while those edges move, so its depth changes by that edge's shift.", "The defect's levels aren't settled, since at a charge of −1 the whole cell rearranged. Started from the same rearrangement, the perfect supercell gains nothing that matters in PBEsol, so the rearrangement is the defect's own, and reaches too far for this cell.", "The study goes on without counting those runs of the defect, so none of the numbers below is settled. That leaves no calculated state at a charge of −1, though one there may be stable. It may lie far lower, so any formation energy below may be far too high, and any charge beyond those that were calculated is a guess. As the Fermi level rises through the gap, the defect's charge goes from +1 to 0. (+1/0) is shallow: no deeper state of its electron was found, and a hydrogen-like model with a calculated band mass of 0.37 free-electron masses binds it by roughly 0.05 eV.", "At a charge of +1, it has 3 O at 2.71 to 2.87 Å and 3 Cs at 3.20 to 3.26 Å, and 2 Cs atoms have moved 0.8 to 1.0 Å away from it.", "Formation energy, not settled: 1.07 eV with the Fermi level in mid-gap (−0.06 eV at the valence-band top and 2.16 eV at the conduction-band bottom), under the conditions of growth that favour the defect most, with a chemical potential, counted from the element at 0 K, of −0.09 eV for Cs, in equilibrium with solid Cs₁₁O₃ from the Materials Project. Under the conditions that favour it least, it costs 1.05 eV more. Where the energy is below zero, the defect would form until it had moved the Fermi level.", "At a charge of −1 at least one starting structure didn't settle, or rearranged the whole cell, and is left out.", "These further numbers aren't settled. A state at a charge of −1 isn't counted, since the whole cell rearranged. If it is counted, then by r²SCAN+rVV10's own states, at +1 and −1, the uncounted state at a charge of −1 misses being stable by 1.21 eV. A carrier in a wide orbital is counted from its band edge there, and moves with it from r²SCAN to HSE06. The energy of so spread an electron depends on the cell. At its one k-point, the perfect crystal's lowest empty level lies 0.45 eV above the conduction-band bottom."], "on_the_method": {"known_error": "This sort of defect wasn't checked systematically, but donors' levels deeper than 0.1 eV were 0.4 eV from measured ones on average, and anion vacancies' 0.6 eV; formation energies were 0.5 eV off for Schottky and Frenkel pairs, nearly all in halides, and a like calculation of neutral oxygen vacancies was 0.8 eV off."}}, "run_times": {"this_property": ["Our DFT code, r²SCAN single point, 2 runs (3 atoms): 4 s (108 k-points) and 6 s (500 k-points) on 4 vCPUs (AMD EPYC).", "Our DFT code, r²SCAN single point with band energies, 3 runs (3 atoms, 108 k-points): from 4 s (bands at 11 k-points) to 5 s (bands at 19 k-points) on 4 vCPUs (AMD EPYC), summing to 14 s.", "Our DFT code, HSE06 single point with band energies (3 atoms, 108 k-points, bands at 1 k-point): 6 s on 16 vCPUs (AMD EPYC).", "Our DFT code, r²SCAN single point with band energies (3 atoms, 196 k-points, bands at 4 k-points): 3 s on 4 vCPUs (AMD EPYC 9R45).", "Our DFT code, r²SCAN DFPT Γ-point phonons, permittivity and Born charges with their ground state (3 atoms, 196 k-points, further k-points of its own for the field's response): 29 s on 4 vCPUs (Intel Xeon Platinum 8488C).", "pydefect, finite-size charge corrections, 9 runs: 2 to 3 s each on 4 vCPUs (Intel Xeon), summing to 19 s.", "Its runs, timed or not, include those on the perfect crystal, and any on an element, but not those behind its hull of competing phases."]}}